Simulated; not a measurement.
{"formula": "VCoRuRh", "space_group": "Pmmm", "property": "orbital make-up of the electronic states", "method": {"name": "r²SCAN, with Löwdin's projections of the states", "program": "our DFT code", "known_error": "In our tests on 61 crystals, our DFT code and VASP agreed within 0.05 eV on a centre and 1 point on a share nine times in ten, but another choice of orbitals often changes a share by 10 to 60% of itself, and typically moves a centre by 0.1 eV, or by 0.3 for an early metal's d and 0.7 for a metal's p."}, "notes": ["Our DFT code projects the states on free atoms' orbitals, made orthogonal by Löwdin's method, and our own script averages over energy, so counts and shares are approximate.", "A shell's centre is the mean energy of the middle 80% of its filled states, over all its element's atoms, and its marks are the means around their 10% and 90% points. Its count includes its share of the bonds, so a formally empty shell has one too.", "Energies are from the Fermi level, and states are counted down to −12 eV, or −17 for V 3d. A shell may have gaps between its marks, so its centre is a mean and needn't be a level. Weight in a distant band can pull a mark far out, and the centre too.", "Densities of states are of both spins, and are converged to about 5%, except beside narrow peaks and in dips. Those at the Fermi level are averaged over about 0.1 eV, so beside a steep edge they take in its tail.", "The rest of the states lies in shells that aren't named, such as most elements' outer s, or in no orbital, as between the atoms. Most metals' empty p shells aren't projected on, so their neighbours' counts and shares take in part of that weight.", "The remaining notes are on the crystal's structure and ground state.", "r²SCAN puts the magnetic metals Cr, Fe and Co too low in energy beside many of their compounds, so one that has been made can seem unstable, most of all where that element is among its competing phases.", "r²SCAN can give a metal moments that are too large, or that the real one lacks, and can choose the wrong order."], "structure": {"cell": {"a": 3.545, "b": 3.793, "c": 3.779}, "sites": [["V", "1a", 0, 0, 0], ["Co", "1g", 0, 0.5, 0.5], ["Ru", "1f", 0.5, 0.5, 0], ["Rh", "1d", 0.5, 0, 0.5]], "relaxed_in": "r²SCAN", "starting_structure": "a calculated one from the Alexandria database"}, "values": {"filled_shells": {"V 3d": {"electrons_per_atom": 3.8, "centre_eV": -2.42, "lower_mark_eV": -4.9, "upper_mark_eV": -0.5}, "Co 3d": {"electrons_per_atom": 7.7, "centre_eV": -2.32, "lower_mark_eV": -4.5, "upper_mark_eV": -0.6}, "Ru 4d": {"electrons_per_atom": 7.3, "centre_eV": -2.94, "lower_mark_eV": -5.1, "upper_mark_eV": -0.7}, "Rh 4d": {"electrons_per_atom": 8.2, "centre_eV": -3.32, "lower_mark_eV": -5.2, "upper_mark_eV": -1.0}}, "states_at_the_fermi_level_per_eV_per_atom": 0.76, "mean_states_per_eV_per_atom_in_ranges_from_the_fermi_level": {"−1.5 to 0 eV": 1.21, "−0.3 to 0 eV": 0.82, "0 to 0.3 eV": 0.74, "0 to 1.5 eV": 1.2}, "shares_at_the_fermi_level_percent": {"Ru 4d": 29, "Co 3d": 23, "V 3d": 21, "Rh 4d": 16, "the rest": 12}, "states_at_the_fermi_level_per_eV_per_atom_of_its_element": {"V 3d": 0.63, "Co 3d": 0.71, "Ru 4d": 0.87, "Rh 4d": 0.47}}, "ground_state": {"method": "r²SCAN", "program": "our DFT code", "energy_above_hull_meV_per_atom": 81, "magnetic_order": "antiferromagnetic"}, "notes_on_the_results": {"notes": ["Within 1.5 eV of the Fermi level the density of states, per eV and atom and averaged over about 0.1 eV, is highest (1.97) at +1.45 eV. Within 1.5 eV of the Fermi level it is lowest (0.71) at +0.35 eV."]}, "run_times": {"this_property": ["Our DFT code, r²SCAN single point with density of states (8 atoms, 450 k-points, 2,907-point k-mesh for the density of states, spin-polarised): 33 s on 16 vCPUs (AMD EPYC)."]}}